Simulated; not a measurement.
{"series": "Monolayers of α-In₂Se₃'s type, with X–In–Te–In–Te from the bottom", "what_changes": "the element X", "about": "These values are gathered from the members' own records, and the series may have further members that aren't given here. A pair of members is compared in the methods that have both. The methods disagree on it if two put it in opposite orders, each by more than any stated margin, and it's otherwise too close to tell if one is within that margin. Signs are counted likewise. A percentage is null where the mean size is within the margin. Agreement between methods doesn't show that they're right.", "quantities": [{"quantity": "the size of the polarisation, in pC/m", "methods_and_checks": ["Plane-wave PAW DFT in VASP, for free-standing layers with static nuclei, each in its method's own structure. Any values in HSE06 or the RPA are instead single points on the r²SCAN+rVV10 structures. Each layer's type of structure is assumed, and it may never have been made in that form. The cell is hexagonal, with 5 atoms. In the polar form the planes are stacked as AbBcA from the bottom, so that the lower metal is fourfold and the upper one sixfold, and reversal swaps those. The polar shift is the middle anion's height over the metals' mean. A metal counts as sixfold if its second distance to that anion is under 1.38 times its first, unless both metals' are over 1.3 times and they have slid over 0.3 of the lattice constant from the stacking AbCaB. The barrier is the top of the path over the polar form, with that form's lattice held. Polarisations, energies and gaps weren't checked against measurements. r²SCAN+rVV10's polar displacements are 21% off those measured in bulk crystals."], "members": [{"member": "In₂SeTe₂ (Se–In–Te–In–Te from the bottom)", "note": "In r²SCAN+rVV10, PBEsol and LDA another form lies lower. In PBEsol and LDA its path has a deeper well, and so a climb that is greater than the barrier. Its two polarities differ, and r²SCAN+rVV10's barrier back is 27 meV. In r²SCAN+rVV10, r²SCAN, PBEsol and LDA its energies are single points with 18×18 k-points, which is finer than in most cases. In r²SCAN+rVV10, r²SCAN, PBEsol, PBEsol with spin–orbit coupling and LDA a gap is under 0.15 eV, or closed. So small a gap is rough, since the k-mesh and the smearing can move it by a few hundredths of an eV or more. Its own record lists a doubt.", "r²SCAN+rVV10": 7.21, "r²SCAN": 7.03, "PBEsol": 5.76, "LDA": 5.93, "HSE06": 7.5}, {"member": "In₂Te₃", "note": "In LDA another form lies lower. HSE06's barrier is on r²SCAN's path and lattice, with both metals fourfold, since it's lower there. In PBEsol and LDA its energies are single points with 18×18 k-points, which is finer than in most cases. Its own record lists a doubt.", "r²SCAN+rVV10": 8.9, "r²SCAN": 8.75, "PBEsol": 8.0, "LDA": 8.19, "HSE06": 9.11}], "agreement": {"margin": 0.1, "all methods": {"on_each_member's_sign": {"agree": 2, "disagree": 0}, "on_each_pair's_order": {"agree": 1, "disagree": 0}}, "r²SCAN against r²SCAN+rVV10": {"on_each_member's_sign": {"agree": 2, "disagree": 0}, "on_each_pair's_order": {"agree": 1, "disagree": 0}, "mean_difference": -0.165, "mean_absolute_difference_as_percent_of_the_mean_size": 2.0, "mean_absolute_difference_in_changes_between_members_as_percent_of_their_mean_size": 1.8}, "PBEsol against r²SCAN+rVV10": {"on_each_member's_sign": {"agree": 2, "disagree": 0}, "on_each_pair's_order": {"agree": 1, "disagree": 0}, "mean_difference": -1.18, "mean_absolute_difference_as_percent_of_the_mean_size": 14.6, "mean_absolute_difference_in_changes_between_members_as_percent_of_their_mean_size": 32.5}, "LDA against r²SCAN+rVV10": {"on_each_member's_sign": {"agree": 2, "disagree": 0}, "on_each_pair's_order": {"agree": 1, "disagree": 0}, "mean_difference": -0.995, "mean_absolute_difference_as_percent_of_the_mean_size": 12.4, "mean_absolute_difference_in_changes_between_members_as_percent_of_their_mean_size": 33.7}, "HSE06 against r²SCAN+rVV10": {"on_each_member's_sign": {"agree": 2, "disagree": 0}, "on_each_pair's_order": {"agree": 1, "disagree": 0}, "mean_difference": 0.25, "mean_absolute_difference_as_percent_of_the_mean_size": 3.1, "mean_absolute_difference_in_changes_between_members_as_percent_of_their_mean_size": 4.7}}}, {"quantity": "the barrier to uniform reversal with the lattice held, in meV per cell", "methods_and_checks": ["Plane-wave PAW DFT in VASP, for free-standing layers with static nuclei, each in its method's own structure. Any values in HSE06 or the RPA are instead single points on the r²SCAN+rVV10 structures. Each layer's type of structure is assumed, and it may never have been made in that form. The cell is hexagonal, with 5 atoms. In the polar form the planes are stacked as AbBcA from the bottom, so that the lower metal is fourfold and the upper one sixfold, and reversal swaps those. The polar shift is the middle anion's height over the metals' mean. A metal counts as sixfold if its second distance to that anion is under 1.38 times its first, unless both metals' are over 1.3 times and they have slid over 0.3 of the lattice constant from the stacking AbCaB. The barrier is the top of the path over the polar form, with that form's lattice held. Polarisations, energies and gaps weren't checked against measurements. r²SCAN+rVV10's polar displacements are 21% off those measured in bulk crystals."], "members": [{"member": "In₂SeTe₂ (Se–In–Te–In–Te from the bottom)", "note": "In r²SCAN+rVV10, PBEsol and LDA another form lies lower. In PBEsol and LDA its path has a deeper well, and so a climb that is greater than the barrier. Its two polarities differ, and r²SCAN+rVV10's barrier back is 27 meV. In r²SCAN+rVV10, r²SCAN, PBEsol and LDA its energies are single points with 18×18 k-points, which is finer than in most cases. In r²SCAN+rVV10, r²SCAN, PBEsol, PBEsol with spin–orbit coupling and LDA a gap is under 0.15 eV, or closed. So small a gap is rough, since the k-mesh and the smearing can move it by a few hundredths of an eV or more. Its own record lists a doubt.", "r²SCAN+rVV10": 40.82, "r²SCAN": 59.36, "PBEsol": 44.14, "LDA": 42.7, "HSE06": 66.94}, {"member": "In₂Te₃", "note": "In LDA another form lies lower. HSE06's barrier is on r²SCAN's path and lattice, with both metals fourfold, since it's lower there. In PBEsol and LDA its energies are single points with 18×18 k-points, which is finer than in most cases. Its own record lists a doubt.", "r²SCAN+rVV10": 51.25, "r²SCAN": 83.26, "PBEsol": 46.96, "LDA": 42.59, "HSE06": 62.54}], "agreement": {"margin": 0.5, "all methods": {"on_each_member's_sign": {"agree": 2, "disagree": 0}, "on_each_pair's_order": {"agree": 0, "disagree": 1}}, "r²SCAN against r²SCAN+rVV10": {"on_each_member's_sign": {"agree": 2, "disagree": 0}, "on_each_pair's_order": {"agree": 1, "disagree": 0}, "mean_difference": 25.3, "mean_absolute_difference_as_percent_of_the_mean_size": 54.9, "mean_absolute_difference_in_changes_between_members_as_percent_of_their_mean_size": 129.1}, "PBEsol against r²SCAN+rVV10": {"on_each_member's_sign": {"agree": 2, "disagree": 0}, "on_each_pair's_order": {"agree": 1, "disagree": 0}, "mean_difference": -0.485, "mean_absolute_difference_as_percent_of_the_mean_size": 8.3, "mean_absolute_difference_in_changes_between_members_as_percent_of_their_mean_size": 73.0}, "LDA against r²SCAN+rVV10": {"on_each_member's_sign": {"agree": 2, "disagree": 0}, "on_each_pair's_order": {"agree": 0, "disagree": 0, "too_close_to_tell": 1}, "mean_difference": -3.39, "mean_absolute_difference_as_percent_of_the_mean_size": 11.4, "mean_absolute_difference_in_changes_between_members_as_percent_of_their_mean_size": 101.1}, "HSE06 against r²SCAN+rVV10": {"on_each_member's_sign": {"agree": 2, "disagree": 0}, "on_each_pair's_order": {"agree": 0, "disagree": 1}, "mean_difference": 18.7, "mean_absolute_difference_as_percent_of_the_mean_size": 40.6, "mean_absolute_difference_in_changes_between_members_as_percent_of_their_mean_size": 142.2}}}, {"quantity": "the energy with sixfold metals and the middle anion centred (AbCaB) over the polar form's, on that form's lattice, in meV per cell", "methods_and_checks": ["Plane-wave PAW DFT in VASP, for free-standing layers with static nuclei, each in its method's own structure. Any values in HSE06 or the RPA are instead single points on the r²SCAN+rVV10 structures. Each layer's type of structure is assumed, and it may never have been made in that form. The cell is hexagonal, with 5 atoms. In the polar form the planes are stacked as AbBcA from the bottom, so that the lower metal is fourfold and the upper one sixfold, and reversal swaps those. The polar shift is the middle anion's height over the metals' mean. A metal counts as sixfold if its second distance to that anion is under 1.38 times its first, unless both metals' are over 1.3 times and they have slid over 0.3 of the lattice constant from the stacking AbCaB. The barrier is the top of the path over the polar form, with that form's lattice held. Polarisations, energies and gaps weren't checked against measurements. r²SCAN+rVV10's polar displacements are 21% off those measured in bulk crystals."], "members": [{"member": "In₂SeTe₂ (Se–In–Te–In–Te from the bottom)", "note": "In r²SCAN+rVV10, PBEsol and LDA another form lies lower. In PBEsol and LDA its path has a deeper well, and so a climb that is greater than the barrier. Its two polarities differ, and r²SCAN+rVV10's barrier back is 27 meV. In r²SCAN+rVV10, r²SCAN, PBEsol and LDA its energies are single points with 18×18 k-points, which is finer than in most cases. In r²SCAN+rVV10, r²SCAN, PBEsol, PBEsol with spin–orbit coupling and LDA a gap is under 0.15 eV, or closed. So small a gap is rough, since the k-mesh and the smearing can move it by a few hundredths of an eV or more. Its own record lists a doubt.", "r²SCAN+rVV10": 90.75, "r²SCAN": 155.96, "PBEsol": 33.86, "HSE06": 209.98}, {"member": "In₂Te₃", "note": "In LDA another form lies lower. HSE06's barrier is on r²SCAN's path and lattice, with both metals fourfold, since it's lower there. In PBEsol and LDA its energies are single points with 18×18 k-points, which is finer than in most cases. Its own record lists a doubt.", "r²SCAN+rVV10": 196.04, "r²SCAN": 268.95, "PBEsol": 130.93, "LDA": 99.29, "HSE06": 316.47}]}, {"quantity": "the polar shift, in Å", "methods_and_checks": ["Plane-wave PAW DFT in VASP, for free-standing layers with static nuclei, each in its method's own structure. Any values in HSE06 or the RPA are instead single points on the r²SCAN+rVV10 structures. Each layer's type of structure is assumed, and it may never have been made in that form. The cell is hexagonal, with 5 atoms. In the polar form the planes are stacked as AbBcA from the bottom, so that the lower metal is fourfold and the upper one sixfold, and reversal swaps those. The polar shift is the middle anion's height over the metals' mean. A metal counts as sixfold if its second distance to that anion is under 1.38 times its first, unless both metals' are over 1.3 times and they have slid over 0.3 of the lattice constant from the stacking AbCaB. The barrier is the top of the path over the polar form, with that form's lattice held. Polarisations, energies and gaps weren't checked against measurements. r²SCAN+rVV10's polar displacements are 21% off those measured in bulk crystals."], "members": [{"member": "In₂SeTe₂ (Se–In–Te–In–Te from the bottom)", "note": "In r²SCAN+rVV10, PBEsol and LDA another form lies lower. In PBEsol and LDA its path has a deeper well, and so a climb that is greater than the barrier. Its two polarities differ, and r²SCAN+rVV10's barrier back is 27 meV. In r²SCAN+rVV10, r²SCAN, PBEsol and LDA its energies are single points with 18×18 k-points, which is finer than in most cases. In r²SCAN+rVV10, r²SCAN, PBEsol, PBEsol with spin–orbit coupling and LDA a gap is under 0.15 eV, or closed. So small a gap is rough, since the k-mesh and the smearing can move it by a few hundredths of an eV or more. Its own record lists a doubt.", "r²SCAN+rVV10": 0.445, "r²SCAN": 0.448, "PBEsol": 0.464, "LDA": 0.459}, {"member": "In₂Te₃", "note": "In LDA another form lies lower. HSE06's barrier is on r²SCAN's path and lattice, with both metals fourfold, since it's lower there. In PBEsol and LDA its energies are single points with 18×18 k-points, which is finer than in most cases. Its own record lists a doubt.", "r²SCAN+rVV10": 0.46, "r²SCAN": 0.462, "PBEsol": 0.477, "LDA": 0.473}], "agreement": {"margin": 0.01, "all methods": {"on_each_member's_sign": {"agree": 2, "disagree": 0}, "on_each_pair's_order": {"agree": 1, "disagree": 0}}, "r²SCAN against r²SCAN+rVV10": {"on_each_member's_sign": {"agree": 2, "disagree": 0}, "on_each_pair's_order": {"agree": 1, "disagree": 0}, "mean_difference": 0.0025, "mean_absolute_difference_as_percent_of_the_mean_size": 0.6, "mean_absolute_difference_in_changes_between_members_as_percent_of_their_mean_size": 6.7}, "PBEsol against r²SCAN+rVV10": {"on_each_member's_sign": {"agree": 2, "disagree": 0}, "on_each_pair's_order": {"agree": 1, "disagree": 0}, "mean_difference": 0.018, "mean_absolute_difference_as_percent_of_the_mean_size": 4.0, "mean_absolute_difference_in_changes_between_members_as_percent_of_their_mean_size": 13.3}, "LDA against r²SCAN+rVV10": {"on_each_member's_sign": {"agree": 2, "disagree": 0}, "on_each_pair's_order": {"agree": 1, "disagree": 0}, "mean_difference": 0.0135, "mean_absolute_difference_as_percent_of_the_mean_size": 3.0, "mean_absolute_difference_in_changes_between_members_as_percent_of_their_mean_size": 6.7}}}, {"quantity": "the gap, in eV", "methods_and_checks": ["Plane-wave PAW DFT in VASP, for free-standing layers with static nuclei, each in its method's own structure. Any values in HSE06 or the RPA are instead single points on the r²SCAN+rVV10 structures. Each layer's type of structure is assumed, and it may never have been made in that form. The cell is hexagonal, with 5 atoms. In the polar form the planes are stacked as AbBcA from the bottom, so that the lower metal is fourfold and the upper one sixfold, and reversal swaps those. The polar shift is the middle anion's height over the metals' mean. A metal counts as sixfold if its second distance to that anion is under 1.38 times its first, unless both metals' are over 1.3 times and they have slid over 0.3 of the lattice constant from the stacking AbCaB. The barrier is the top of the path over the polar form, with that form's lattice held. Polarisations, energies and gaps weren't checked against measurements. r²SCAN+rVV10's polar displacements are 21% off those measured in bulk crystals."], "members": [{"member": "In₂SeTe₂ (Se–In–Te–In–Te from the bottom)", "note": "In r²SCAN+rVV10, PBEsol and LDA another form lies lower. In PBEsol and LDA its path has a deeper well, and so a climb that is greater than the barrier. Its two polarities differ, and r²SCAN+rVV10's barrier back is 27 meV. In r²SCAN+rVV10, r²SCAN, PBEsol and LDA its energies are single points with 18×18 k-points, which is finer than in most cases. In r²SCAN+rVV10, r²SCAN, PBEsol, PBEsol with spin–orbit coupling and LDA a gap is under 0.15 eV, or closed. So small a gap is rough, since the k-mesh and the smearing can move it by a few hundredths of an eV or more. Its own record lists a doubt.", "r²SCAN+rVV10": 0.09, "r²SCAN": 0.096, "PBEsol": -0.085, "PBEsol with spin–orbit coupling": 0.063, "LDA": -0.077, "HSE06": 0.361}, {"member": "In₂Te₃", "note": "In LDA another form lies lower. HSE06's barrier is on r²SCAN's path and lattice, with both metals fourfold, since it's lower there. In PBEsol and LDA its energies are single points with 18×18 k-points, which is finer than in most cases. Its own record lists a doubt.", "r²SCAN+rVV10": 1.011, "r²SCAN": 1.003, "PBEsol": 0.678, "PBEsol with spin–orbit coupling": 0.589, "LDA": 0.658, "HSE06": 1.291}], "agreement": {"margin": 0.02, "all methods": {"on_each_member's_sign": {"agree": 1, "disagree": 1}, "on_each_pair's_order": {"agree": 1, "disagree": 0}}, "r²SCAN against r²SCAN+rVV10": {"on_each_member's_sign": {"agree": 2, "disagree": 0}, "on_each_pair's_order": {"agree": 1, "disagree": 0}, "mean_difference": -0.001, "mean_absolute_difference_as_percent_of_the_mean_size": 1.3, "mean_absolute_difference_in_changes_between_members_as_percent_of_their_mean_size": 1.5}, "PBEsol against r²SCAN+rVV10": {"on_each_member's_sign": {"agree": 1, "disagree": 1}, "on_each_pair's_order": {"agree": 1, "disagree": 0}, "mean_difference": -0.254, "mean_absolute_difference_as_percent_of_the_mean_size": 46.1, "mean_absolute_difference_in_changes_between_members_as_percent_of_their_mean_size": 17.2}, "PBEsol with spin–orbit coupling against r²SCAN+rVV10": {"on_each_member's_sign": {"agree": 2, "disagree": 0}, "on_each_pair's_order": {"agree": 1, "disagree": 0}, "mean_difference": -0.224, "mean_absolute_difference_as_percent_of_the_mean_size": 40.8, "mean_absolute_difference_in_changes_between_members_as_percent_of_their_mean_size": 42.9}, "LDA against r²SCAN+rVV10": {"on_each_member's_sign": {"agree": 1, "disagree": 1}, "on_each_pair's_order": {"agree": 1, "disagree": 0}, "mean_difference": -0.26, "mean_absolute_difference_as_percent_of_the_mean_size": 47.2, "mean_absolute_difference_in_changes_between_members_as_percent_of_their_mean_size": 20.2}, "HSE06 against r²SCAN+rVV10": {"on_each_member's_sign": {"agree": 2, "disagree": 0}, "on_each_pair's_order": {"agree": 1, "disagree": 0}, "mean_difference": 0.276, "mean_absolute_difference_as_percent_of_the_mean_size": 50.0, "mean_absolute_difference_in_changes_between_members_as_percent_of_their_mean_size": 1.0}}}]}